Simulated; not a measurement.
{"formula": "C10H8O2", "space_group": "P-1", "property": "spin–orbit splittings at the band edges", "method": {"name": "r²SCAN with spin–orbit coupling", "program": "dft", "known_error": "In our tests on 11 semiconductors with no atom heavier than tellurium, r²SCAN's split-off energies were typically 5% under the measured ones (in Carrier and Wei, arXiv:cond-mat/0403409), while its gaps are usually too narrow, and its spin splittings have had only one test against measurement (Sakano et al., arXiv:1205.3005)."}, "notes": ["The bands, and so the gap, were made self-consistent with spin–orbit coupling, with no atom moved.", "The crystal has an inversion, which with time reversal keeps every level twofold, so no band's spins are split.", "Coordinates of k are in the reciprocal axes of the conventional cell.", "The remaining notes are on the crystal's structure and ground state.", "In a crystal of molecules, the gap in r²SCAN+rVV10 was typically 35 to 45% narrower than by G₀W₀ in our tests."], "structure": {"cell": {"a": 6.291, "b": 6.433, "c": 8.75, "alpha": 81.59, "beta": 78, "gamma": 84.79}, "sites": [["C", "2i", 0.0081, 0.4363, 0.1625], ["C", "2i", 0.1493, 0.3138, 0.0364], ["C", "2i", 0.1584, 0.6137, 0.1411], ["C", "2i", 0.2088, 0.4865, 0.897], ["C", "2i", 0.2081, 0.155, 0.5416], ["C", "2i", 0.2713, 0.6421, 0.992], ["C", "2i", 0.2606, 0.0642, 0.6785], ["C", "2i", 0.4114, 0.1844, 0.4151], ["C", "2i", 0.435, 0.7943, 0.4742], ["C", "2i", 0.4947, 0.9749, 0.341], ["H", "2i", 0.0266, 0.6531, 0.7205], ["H", "2i", 0.0454, 0.2063, 0.5236], ["H", "2i", 0.1743, 0.6991, 0.2354], ["H", "2i", 0.1477, 0.029, 0.7892], ["H", "2i", 0.3349, 0.4362, 0.8017], ["H", "2i", 0.3906, 0.7583, 0.9467], ["H", "2i", 0.4041, 0.3192, 0.3247], ["H", "2i", 0.4266, 0.9675, 0.2373], ["O", "2i", 0.2184, 0.1326, 0.0503], ["O", "2i", 0.3105, 0.6596, 0.4826]], "relaxed_in": "r²SCAN+rVV10", "starting_structure": "a measured one from the Crystallography Open Database"}, "values": {"r²SCAN_gap_without_the_coupling_eV": 3.8, "r²SCAN_gap_with_the_coupling_eV": 3.8, "valence_top_at": "near k = (−0.33, 0.08, 0.08)", "conduction_bottom_at": "Γ", "valence_spin_splitting_meV": 0, "valence_spin_splitting_coefficient_α_eV_Å": 0, "conduction_spin_splitting_meV": 0, "conduction_spin_splitting_coefficient_α_eV_Å": 0}, "ground_state": {"method": "r²SCAN+rVV10", "program": "dft", "energy_above_hull_meV_per_atom": 319, "magnetic_order": "none"}, "notes_on_the_results": {"notes": ["Without the coupling, the conduction edge at Γ has three levels within 274 meV. With it, the second pair of levels there lies 161 meV higher than the first, and the third 274 meV higher. The closest fit to one threefold level has a split-off energy of 1.4 meV. That doesn't count as a value, since unrelated levels can fit so small an energy by chance.", "Without the coupling, the valence edge isn't a threefold level that lies clear of the other bands, so it gets no split-off energy.", "The remaining notes are on the crystal's structure and ground state.", "Its volume ends 8% smaller than in the measured structure from which it began. The calculation leaves out thermal and zero-point expansion."]}, "run_times": {"this_property": ["r²SCAN single point, 2 runs (40 atoms): 7 s (32 k-points) and 13 s (120 k-points) on 16 vCPUs (AMD EPYC).", "r²SCAN single point with band energies, 2 runs (40 atoms, 32 k-points): 7 s (bands at 31 k-points) and 16 s (bands at 134 k-points) on 16 vCPUs (AMD EPYC).", "r²SCAN+SOC single point with band energies (40 atoms, 32 k-points, with a search for the band edges over many further k-points): 16 s on 16 vCPUs (AMD EPYC).", "Together these used 16 vCPU-minutes."]}}